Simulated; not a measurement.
{"formula": "MnF3", "space_group": "Pbam", "property": "band gap", "method": {"name": "HSE06, without phonons or spin–orbit coupling", "program": "dft", "known_error": "In our tests on 44 magnetic insulators of 3d metals, HSE06 missed the measured gap, mostly an edge of absorption, by 0.7 eV on average, and was usually too wide."}, "notes": ["The least direct gap is taken within one spin.", "HSE06's band edges were sought on its k-mesh, at points where the ground state's bands lie at or near their edges, and where its own levels pointed to a narrower gap. So a place that symmetry doesn't fix is usually taken from those bands, and is only rough.", "HSE06 can hold up moments and open a false gap in a compound that is really a metal, as many with one d electron or a mixed valence are.", "Coordinates of k are in the reciprocal axes of the conventional cell.", "The remaining notes are on the crystal's structure and ground state.", "r²SCAN+U can choose the wrong magnetic order, or give one to a crystal that really has none."], "caution": "The crystal's structure or ground state is in some doubt; see the notes after the results.", "structure": {"cell": {"a": 5.32, "b": 5.488, "c": 3.824}, "sites": [["Mn", "2a", 0, 0, 0], ["F", "2b", 0, 0, 0.5], ["F", "4g", 0.2172, 0.311, 0]], "relaxed_in": "r²SCAN+U (U = 1.7 eV on Mn)", "starting_structure": "a calculated one from the Materials Project"}, "values": {"band_gap_eV": 1.76, "gap_type": "indirect", "valence_top_at": "near k = (0.26, 0.02, 0.5)", "conduction_bottom_at": "Γ", "least_direct_gap_eV": 3.32, "least_direct_gap_at": "near k = (0.21, 0.12, 0.15)", "sizes_of_the_largest_moments_within_atomic_spheres_μB": {"Mn": 3.3}}, "measured": ["Measured on MnF3 (monoclinic, C2/c): ordered moment 4 μB (for Mn, neutron diffraction).", "Measured on MnF3 (monoclinic, C2/c): ordered moment 4 μB (for Mn, 4.2 K)."], "ground_state": {"method": "r²SCAN+U", "program": "dft", "energy_above_hull_meV_per_atom": 13, "band_gap_eV": 0.1, "magnetic_order": "ferromagnetic"}, "notes_on_the_results": {"notes": ["Both edges belong to the majority spin.", "The remaining notes are on the crystal's structure and ground state.", "The crystal lies 13 meV per atom above another structure of this formula, a measured one (COD 2310706) in space group C2/c.", "The gap depends on the magnetic order: on the k-points of the final runs in r²SCAN+U, an order with opposed spins at +10.6 meV per Mn has a gap about 1.4 eV wider than the given order's."]}, "run_times": {"this_property": ["HSE06 single point with band energies (8 atoms, 64 k-points, bands at 4 k-points, spin-polarised): 22 s on 16 vCPUs (AMD EPYC)."]}}